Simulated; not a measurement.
{"formula": "Sr6Fe5O15", "space_group": "P1", "property": "orbital make-up of the electronic states", "method": {"name": "r²SCAN+U (U = 2.5 eV on Fe), with Löwdin's projections of the states", "program": "our DFT code", "known_error": "In our tests on eleven compounds of Cr to Ni, VASP's U, which acts on other orbitals than our DFT code's, gave the d states 1 to 9 points more of the valence edge, in one made the lowest empty state another band's, and moved the d states' centre up by up to 0.4 eV and the anion's p down by up to 0.6 in the five where those were compared, while another choice of orbitals often changes a share by 10 to 60% of itself."}, "notes": ["Our DFT code projects the states on free atoms' orbitals, made orthogonal by Löwdin's method, and our own script averages over energy, so counts and shares are approximate.", "A shell's centre is the mean energy of the middle 80% of its filled states, over all its element's atoms, and its marks are the means around their 10% and 90% points. Its count includes its share of the bonds, so a formally empty shell has one too.", "What a shell has below the lowest energy that is counted, as in the 2s bands of N, O and F, is left out, so its count can be short.", "Energies are from the valence-band top, and states are counted down to −12 eV. A shell may have gaps between its marks, so its centre is a mean and needn't be a level. Weight in a distant band can pull a mark far out, and the centre too.", "The U lowers the filled states of the shell that it acts on and raises the empty ones, so these figures depend on its size.", "The shares of the highest filled and the lowest empty state are means over any states that are degenerate with them. Those within 0.3 eV can differ, since a flatter band nearby can outweigh that state.", "The rest of the states lies in shells that aren't named, such as most elements' outer s, or in no orbital, as between the atoms. Most metals' empty p shells aren't projected on, so their neighbours' counts and shares take in part of that weight.", "The empty d shell of Sr is projected on for the shares, and not for the counts.", "The d shell of Sr is wide enough to take in part of the neighbours' states, so its weight in the filled states can be too high.", "The remaining notes are on the crystal's structure and ground state.", "In our tests on oxides, the gap in r²SCAN with a U missed measured ones by 0.5 eV on average, and was about as often too wide as too narrow.", "r²SCAN+U can choose the wrong magnetic order, or give one to a crystal that really has none.", "With a U, an order of the d orbitals can distort a crystal far more than it really does."], "caution": "The crystal's structure or ground state is in some doubt; see the notes after the results.", "values": {"filled_shells": {"Fe 3d": {"electrons_per_atom": 5.7, "centre_eV": -5.75, "lower_mark_eV": -7.2, "upper_mark_eV": -2.1}, "O 2p": {"electrons_per_atom": 5.1, "centre_eV": -2.61, "lower_mark_eV": -5.0, "upper_mark_eV": -0.9}}, "shares_within_0.3_eV_of_the_valence_band_top_percent": {"O 2p": 74, "Fe 3d": 19, "Sr 4d": 3, "the rest": 3}, "shares_within_0.3_eV_of_the_conduction_band_bottom_percent": {"O 2p": 60, "Fe 3d": 30, "Sr 4d": 4, "the rest": 5}, "shares_of_the_highest_filled_state_percent": {"O 2p": 77, "Fe 3d": 18, "Sr 4d": 2, "the rest": 2}, "shares_of_the_lowest_empty_state_percent": {"O 2p": 59, "Fe 3d": 30, "Sr 4d": 5, "the rest": 5}, "other_spins_edge_below_the_valence_band_top_eV": 0.04, "other_spins_edge_above_the_conduction_band_bottom_eV": 0.12, "top_and_bottom_have_opposite_spins": false}, "structure": {"cell": {"a": 7.008, "b": 7.026, "c": 7.058, "alpha": 87.22, "beta": 86.62, "gamma": 87.08}, "sites": [["Sr", "1a", 0, 0, 0], ["Sr", "1a", 0.1242, 0.5338, 0.8096], ["Sr", "1a", 0.2847, 0.3547, 0.3556], ["Sr", "1a", 0.4597, 0.8497, 0.1742], ["Sr", "1a", 0.6401, 0.7094, 0.6351], ["Sr", "1a", 0.8247, 0.1796, 0.4984], ["Fe", "1a", 0.0437, 0.7521, 0.4067], ["Fe", "1a", 0.2386, 0.9519, 0.5923], ["Fe", "1a", 0.4385, 0.1537, 0.7956], ["Fe", "1a", 0.6428, 0.361, 0.9936], ["Fe", "1a", 0.8445, 0.5603, 0.1982], ["O", "1a", 0.1006, 0.6398, 0.1453], ["O", "1a", 0.1438, 0.0167, 0.3359], ["O", "1a", 0.183, 0.203, 0.7189], ["O", "1a", 0.3071, 0.6959, 0.4956], ["O", "1a", 0.3599, 0.8974, 0.8477], ["O", "1a", 0.3915, 0.2174, 0.0446], ["O", "1a", 0.4941, 0.0746, 0.5397], ["O", "1a", 0.4961, 0.4011, 0.7439], ["O", "1a", 0.5924, 0.4904, 0.2489], ["O", "1a", 0.6911, 0.1109, 0.8583], ["O", "1a", 0.7659, 0.6006, 0.9295], ["O", "1a", 0.789, 0.8125, 0.2848], ["O", "1a", 0.8932, 0.3068, 0.1333], ["O", "1a", 0.9439, 0.5016, 0.4873], ["O", "1a", 0.9796, 0.8632, 0.6603]], "relaxed_in": "r²SCAN+U (U = 2.5 eV on Fe)", "starting_structure": "a guess, made by putting other elements into another crystal's structure, and relaxing or resizing it with learned potentials"}, "ground_state": {"method": "r²SCAN+U", "program": "our DFT code", "energy_above_hull_meV_per_atom": 94, "magnetic_order": "ferrimagnetic", "kind_of_order_is_decided_in_this_method": false}, "notes_on_the_results": {"notes": ["The remaining notes are on the crystal's structure and ground state.", "The crystal's relaxation began in space group R32 with 26 atoms in the primitive cell, and didn't keep that symmetry.", "The magnetic order is undecided, since the states that were compared may fill their orbitals differently.", "Against the structure on which the magnetic orders were first compared, the lowest one's relaxation shifts atoms by up to 0.22 Å.", "The electrons with a U may settle in several states, and this is the lowest that a search found in this cell."]}, "run_times": {"this_property": ["Our DFT code, r²SCAN+U single point with density of states, 2 runs (26 atoms, 80 k-points, 8×8×8 k-mesh for the density of states, spin-polarised): 7.9 to 16 min each on 16 vCPUs (AMD EPYC).", "Of these, the runs added for the analysis of the shells (methods run: r²SCAN+U) used 4.3 vCPU-hours.", "Of these, the runs added for the analysis of the band edges (methods run: r²SCAN+U) used 2.1 vCPU-hours.", "A calculation may also rest on runs that weren't added for it."]}}